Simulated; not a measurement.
{"material": "amorphous SiO₂/largely crystalline HfO₂ with an oxide layer of Be", "family": "dipole layers between amorphous silica and largely crystalline hafnia", "design": {"dopant": "Be", "codopant": null, "share": 50}, "added_cations_1e14_per_cm2": {"Be": 7.26}, "method": "Learned potentials made this structure. NEP89 quenched the two films, and PET-MAD relaxed them, and then, with every mass set to 25 u, melted the middle of the stack at 5000 K, held it at 3200 K for 4.5 ps, cooled it to 1400 K in 9 ps and then to 100 K, and relaxed it. r²SCAN at 500 eV (PAW, Γ point, dipole correction) then relaxed it for up to 12 steps, towards 0.12 eV/Å. Atoms tagged 0 stayed where the potentials put them, and those tagged 2 moved as one body. The undoped stacks' and crystalline oxides' values were calculated beforehand in the DFT code, with the same PAW files. A threshold shift is the vacuum step of a blank, which is the same stack with a layer of HfO₂, less this stack's.", "check_against_measurements": "This method missed its check: for six elements, differences between mean shifts were 0.32 V off, where 0.25 was allowed and predicting no change gives 0.44. That supports a large change's direction, and not its size. The other quantities are unchecked. No measured shift was compared for Be.", "limits": "There is no silicon channel, gate metal or fixed charge, and the layer was put at the interface by hand. The potentials have no explicit long-range electrostatics. PET-MAD's energies favour large dipoles more than r²SCAN's do, so it probably exaggerates differences between layers. The slab's free faces can set its gap. The melt's height is fixed by an assumed volume for each oxide, which the added thickness mostly repeats.", "note": "This is one small glass. Its step scatters from glass to glass by 0.6 to 1.2 V, depending on the layer, so only the mean of many is a prediction. A state's shares are as the DFT code divides it among the atoms, and another division would give other shares.", "zero_of_the_shifts": "The blank only adds HfO₂ to HfO₂, which should shift nothing, yet its vacuum step lies 0.26 ± 0.05 V from that of the stack with no layer, for an unknown cause. So the zero of these shifts is unsure by about that much, and those from the blank were mostly more negative than the measured ones.", "threshold_shift_of_all_cells_V": {"mean": 0.151, "standard_error": 0.078, "cells": 127, "mean_from_the_stack_with_no_layer": 0.411}, "r2SCAN": {"vacuum_step_hafnia_less_silica_eV": -2.058, "slab_gap_eV": 3.767, "highest_filled_state_shares": {"O": 0.94, "Si": 0.03, "Hf": 0.01, "Be": 0.03}, "lowest_empty_state_shares": {"O": 0.4, "Si": 0.0, "Hf": 0.59, "Be": 0.0}, "threshold_shift_V": 0.059, "largest_force_left_eV_per_angstrom": 0.026, "dopants": {"Be": {"effective_coordination_number": 3.0, "oxygen_bond_angstrom": 1.555, "share_of_its_oxygens_on_Si": 0.5, "share_of_its_oxygens_on_Hf": 0.6}}, "Si_O_Si_bridges": 41, "oxygens_on_one_Si": 14, "O_O_bonds": 0}, "HSE06_on_that_structure": {"vacuum_step_hafnia_less_silica_eV": -2.197, "slab_gap_eV": 4.873}, "structure_from_the_learned_potentials": {"cell_angstrom": [10.5, 10.5, 27.0], "elements": "O O O O Si O O Si O O O Si O O Si O O Si O O O O O O O O O O Si O Si O Si O O Si O Si O O O O Si O Si O O Si O O Si Si Si O O Si O O O O O Si Si O Si Si O Si Si Si O O O O O O O O O O O Hf Hf O Hf Hf O O O O O O O O O O O O O Hf O Hf O Hf O O O Hf O O O O Hf O O O O O Hf O Hf O Hf Hf Hf Hf Hf Hf Hf Hf O O O Hf Hf O O Hf O O O Hf O Hf Be Be O Be Be O O Be O O Be O Be O O Be", "tags": "1011110101001111001100110100100110001000100101010101011100000001010010011121111122212121112221212222221212111222111122121121111121221222222211121111111111111111", "positions_angstrom": [[1.182, 2.152, 9.376], [8.316, 8.392, 5.192], [5.647, 4.908, 13.6], [2.423, 0.455, 12.152], [2.004, 3.947, 12.639], [10.133, 1.814, 11.52], [6.318, 6.711, 5.014], [4.705, 3.595, 13.452], [1.421, 1.264, 5.268], [4.715, 2.155, 9.472], [6.534, 1.057, 5.693], [5.37, 5.598, 5.706], [5.394, 8.164, 10.445], [4.212, 4.962, 9.252], [6.74, 9.095, 10.564], [9.889, 7.127, 12.137], [9.181, 1.003, 5.334], [1.27, 0.757, 8.565], [6.281, 0.112, 10.225], [1.347, 2.71, 13.512], [0.269, 9.429, 5.469], [5.67, 9.144, 5.501], [7.539, 8.41, 11.84], [3.418, 7.507, 8.829], [2.613, 5.385, 7.309], [7.512, 5.908, 12.197], [7.86, 4.992, 7.87], [8.038, 2.604, 7.051], [6.74, 6.079, 13.628], [3.978, 0.631, 5.469], [2.709, 4.539, 5.925], [8.885, 6.167, 9.888], [3.841, 8.49, 10.036], [3.137, 3.019, 6.222], [5.168, 0.045, 7.766], [8.206, 8.943, 8.093], [1.212, 10.091, 9.688], [0.126, 0.5, 5.851], [1.202, 4.577, 5.332], [2.591, 0.856, 7.638], [3.633, 3.629, 12.208], [9.595, 8.329, 7.514], [6.825, 8.054, 5.775], [5.974, 7.585, 13.74], [2.78, 1.459, 6.137], [3.811, 10.097, 9.78], [8.992, 4.563, 5.53], [8.586, 6.791, 11.371], [10.44, 6.802, 5.54], [5.686, 2.284, 13.398], [10.389, 5.257, 6.013], [1.726, 9.794, 11.225], [3.793, 6.082, 8.149], [6.556, 10.231, 13.422], [9.554, 3.67, 9.645], [5.828, 0.895, 14.227], [3.939, 5.173, 5.037], [8.042, 10.459, 7.527], [7.034, 8.044, 7.404], [0.086, 0.824, 7.464], [4.993, 6.322, 7.106], [9.786, 8.22, 5.899], [7.77, 4.099, 6.52], [8.051, 8.833, 9.645], [9.235, 4.966, 8.74], [4.997, 0.602, 9.291], [6.305, 4.276, 5.862], [5.329, 0.082, 6.143], [0.232, 2.891, 10.475], [7.97, 1.132, 6.416], [10.423, 5.112, 7.648], [1.116, 7.84, 14.039], [4.745, 5.38, 16.498], [9.822, 3.627, 18.458], [5.715, 7.083, 21.932], [9.85, 7.189, 18.228], [4.688, 7.162, 18.354], [7.187, 3.552, 17.502], [1.786, 0.339, 17.578], [1.762, 10.477, 14.634], [8.478, 1.832, 20.17], [1.758, 8.828, 21.558], [4.344, 0.08, 20.459], [4.248, 0.339, 14.445], [9.591, 3.582, 20.459], [6.071, 5.226, 17.939], [5.756, 5.326, 19.976], [2.117, 5.4, 16.396], [4.6, 10.355, 18.181], [7.58, 8.856, 16.27], [8.157, 7.078, 21.984], [2.905, 0.079, 21.983], [3.229, 5.33, 20.171], [3.749, 3.481, 14.727], [0.464, 7.081, 21.93], [1.715, 3.336, 17.654], [5.715, 3.579, 21.934], [0.507, 8.828, 19.973], [2.906, 3.579, 21.986], [1.757, 5.329, 21.558], [8.156, 0.079, 21.982], [7.01, 8.828, 21.56], [4.678, 3.606, 18.357], [1.758, 1.827, 21.558], [1.834, 7.067, 18.213], [0.506, 5.33, 19.972], [9.825, 10.472, 18.227], [0.738, 8.828, 17.869], [2.204, 8.706, 16.377], [3.228, 1.831, 20.17], [8.48, 8.829, 20.169], [8.477, 5.33, 20.168], [0.329, 1.01, 13.219], [9.529, 5.157, 16.606], [2.672, 8.437, 11.183], [10.159, 8.812, 16.102], [8.156, 3.581, 21.986], [5.756, 1.821, 19.976], [3.331, 6.997, 16.781], [0.505, 1.82, 19.974], [3.428, 3.773, 16.602], [7.135, 0.188, 17.987], [7.008, 1.828, 21.56], [6.13, 8.834, 17.787], [3.429, 10.437, 16.421], [0.635, 5.297, 17.83], [0.405, 1.824, 17.908], [8.718, 7.099, 16.394], [4.343, 3.581, 20.462], [5.932, 1.781, 17.728], [2.906, 7.079, 21.984], [5.756, 8.827, 19.976], [4.822, 8.69, 16.15], [9.594, 0.08, 20.457], [7.008, 5.329, 21.56], [3.228, 8.829, 20.169], [0.465, 3.581, 21.928], [4.343, 7.081, 20.459], [5.716, 0.08, 21.932], [0.464, 0.08, 21.93], [7.198, 6.886, 17.74], [8.611, 0.147, 16.255], [7.746, 6.178, 14.876], [9.594, 7.08, 20.457], [2.917, 0.294, 13.621], [0.275, 8.11, 12.802], [1.938, 5.372, 13.312], [2.191, 6.688, 13.962], [8.833, 3.603, 17.155], [4.174, 1.821, 16.68], [9.34, 2.086, 16.651], [4.322, 3.564, 9.648], [3.519, 7.109, 14.697], [1.197, 3.963, 11.209], [4.792, 7.881, 14.724], [0.398, 9.559, 12.157], [6.772, 8.796, 13.169], [6.608, 1.107, 15.682], [9.399, 0.488, 14.466], [1.157, 8.972, 15.093]]}, "structure_after_r2SCAN": {"cell_angstrom": [10.5, 10.5, 27.0], "elements": "O O O O Si O O Si O O O Si O O Si O O Si O O O O O O O O O O Si O Si O Si O O Si O Si O O O O Si O Si O O Si O O Si Si Si O O Si O O O O O Si Si O Si Si O Si Si Si O O O O O O O O O O O Hf Hf O Hf Hf O O O O O O O O O O O O O Hf O Hf O Hf O O O Hf O O O O Hf O O O O O Hf O Hf O Hf Hf Hf Hf Hf Hf Hf Hf O O O Hf Hf O O Hf O O O Hf O Hf Be Be O Be Be O O Be O O Be O Be O O Be", "tags": "1011110101001111001100110100100110001000100101010101011100000001010010011121111122212121112221212222221212111222111122121121111121221222222211121111111111111111", "positions_angstrom": [[1.168, 2.126, 9.396], [8.316, 8.392, 5.192], [5.564, 4.58, 13.445], [2.285, 0.329, 12.114], [1.894, 3.746, 12.61], [10.02, 1.675, 11.423], [6.318, 6.711, 5.014], [4.608, 3.28, 13.299], [1.421, 1.264, 5.268], [4.74, 2.14, 9.469], [6.534, 1.057, 5.693], [5.37, 5.598, 5.706], [5.381, 8.13, 10.411], [4.203, 4.972, 9.267], [6.738, 9.04, 10.542], [9.75, 6.92, 12.265], [9.181, 1.003, 5.334], [1.27, 0.757, 8.565], [6.276, 0.067, 10.243], [1.217, 2.511, 13.468], [0.269, 9.429, 5.469], [5.67, 9.144, 5.501], [7.507, 8.155, 11.752], [3.41, 7.524, 8.775], [2.613, 5.385, 7.309], [7.442, 5.649, 12.088], [7.86, 4.992, 7.87], [8.038, 2.604, 7.051], [6.659, 5.746, 13.511], [3.978, 0.631, 5.469], [2.709, 4.539, 5.925], [8.896, 6.159, 9.875], [3.837, 8.478, 9.996], [3.137, 3.019, 6.222], [5.168, 0.045, 7.766], [8.206, 8.943, 8.093], [1.197, 10.034, 9.623], [0.126, 0.5, 5.851], [1.202, 4.577, 5.332], [2.591, 0.856, 7.638], [3.491, 3.39, 12.11], [9.595, 8.329, 7.514], [6.825, 8.054, 5.775], [5.926, 7.264, 13.634], [2.78, 1.459, 6.137], [3.81, 10.088, 9.785], [8.992, 4.563, 5.53], [8.498, 6.655, 11.378], [10.44, 6.802, 5.54], [5.575, 1.964, 13.195], [10.389, 5.257, 6.013], [1.658, 9.664, 11.146], [3.793, 6.082, 8.149], [6.406, 9.912, 13.21], [9.491, 3.623, 9.6], [5.725, 0.588, 14.05], [3.939, 5.173, 5.037], [8.042, 10.459, 7.527], [7.034, 8.044, 7.404], [0.086, 0.824, 7.464], [4.993, 6.322, 7.106], [9.786, 8.22, 5.899], [7.77, 4.099, 6.52], [8.072, 8.869, 9.648], [9.235, 4.966, 8.74], [5.009, 0.582, 9.295], [6.305, 4.276, 5.862], [5.329, 0.082, 6.143], [0.126, 2.812, 10.439], [7.97, 1.132, 6.416], [10.423, 5.112, 7.648], [1.158, 7.684, 13.87], [4.71, 5.068, 16.334], [9.78, 3.304, 18.284], [5.702, 6.76, 21.762], [9.81, 6.87, 18.05], [4.665, 6.84, 18.192], [7.159, 3.234, 17.324], [1.753, 0.015, 17.482], [1.656, 10.283, 14.578], [8.465, 1.509, 20.0], [1.745, 8.506, 21.389], [4.331, -0.243, 20.29], [4.154, 0.054, 14.323], [9.578, 3.259, 20.289], [6.044, 4.912, 17.763], [5.743, 5.003, 19.806], [2.089, 5.088, 16.259], [4.581, 10.034, 18.041], [7.527, 8.529, 16.086], [8.144, 6.755, 21.815], [2.892, -0.244, 21.813], [3.216, 5.007, 20.001], [3.699, 3.116, 14.601], [0.451, 6.758, 21.761], [1.676, 3.017, 17.498], [5.702, 3.256, 21.764], [0.494, 8.505, 19.804], [2.892, 3.256, 21.817], [1.744, 5.006, 21.389], [8.143, -0.244, 21.813], [6.997, 8.505, 21.39], [4.664, 3.308, 18.195], [1.745, 1.504, 21.389], [1.792, 6.761, 18.056], [0.493, 5.007, 19.803], [9.787, 10.158, 18.073], [0.694, 8.523, 17.706], [2.166, 8.414, 16.234], [3.215, 1.508, 20.0], [8.467, 8.506, 20.0], [8.464, 5.007, 19.999], [0.214, 0.824, 13.09], [9.488, 4.842, 16.441], [2.659, 8.359, 11.126], [10.113, 8.529, 15.935], [8.143, 3.258, 21.816], [5.743, 1.498, 19.807], [3.289, 6.688, 16.637], [0.492, 1.498, 19.805], [3.394, 3.464, 16.465], [7.104, -0.125, 17.801], [6.995, 1.505, 21.391], [6.106, 8.518, 17.628], [3.389, 10.136, 16.306], [0.594, 4.978, 17.657], [0.369, 1.505, 17.741], [8.67, 6.779, 16.23], [4.33, 3.258, 20.293], [5.909, 1.472, 17.555], [2.892, 6.756, 21.814], [5.743, 8.504, 19.806], [4.792, 8.399, 16.014], [9.581, -0.243, 20.288], [6.995, 5.006, 21.391], [3.215, 8.506, 20.0], [0.452, 3.258, 21.759], [4.33, 6.758, 20.29], [5.703, -0.242, 21.762], [0.451, -0.243, 21.761], [7.171, 6.576, 17.592], [8.569, -0.183, 16.078], [7.635, 5.804, 14.787], [9.581, 6.757, 20.288], [2.792, 0.103, 13.563], [0.225, 7.935, 12.705], [1.886, 5.146, 13.315], [2.167, 6.499, 13.832], [8.798, 3.272, 16.979], [4.12, 1.51, 16.583], [9.3, 1.76, 16.48], [4.334, 3.552, 9.596], [3.492, 6.84, 14.57], [1.029, 3.879, 11.234], [4.761, 7.602, 14.609], [0.307, 9.362, 12.017], [6.69, 8.472, 13.062], [6.521, 0.787, 15.492], [9.271, 0.192, 14.276], [1.134, 8.76, 14.962]]}, "run_times": ["melt and quench of 2 cells with the learned potential PET-MAD, 64 runs (160 atoms): 2,552 to 5,423 s each on 4 vCPUs (AMD EPYC, Intel Xeon).", "r²SCAN relaxation, 127 runs (160 atoms): 100 to 763 s each on 16 vCPUs (AMD EPYC, Intel Xeon).", "HSE06 single point, 4 runs (160 atoms): 381 to 795 s each on 16 vCPUs (AMD EPYC, Intel Xeon)."]}